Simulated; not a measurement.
{"formula": "KAg2SbBr8", "space_group": "P-1", "property": "electric field gradients and quadrupole couplings", "method": {"name": "r²SCAN+rVV10", "program": "dft", "known_error": "In our tests on 74 crystals, 83 quadrupole couplings of various elements lay typically 10% from the measured ones, and within 25% four times in five, though small ones can be far off."}, "notes": ["The gradients are for atoms at rest. Vzz is the tensor's principal value of largest size. A coupling is the size of eQVzz/h, for the isotope's tabulated quadrupole moment Q (Stone, IAEA, INDC(NDS)-0833, 2021). A site's number counts its element's sites in the structure's order.", "Spin–orbit coupling is left out, which can move the gradients at and beside Sb. In our tests it moved some heavy elements' by next to nothing, and Bi's in Bi₂Se₃ by over half."], "caution": "Some of these results are doubtful; see the notes after them.", "values": {"sites": {"K": {"Vzz_1e21_V_per_m2": 1.68, "asymmetry": 0.81, "isotope": "39K", "quadrupole_coupling_size_MHz": 2.45, "highest_NQR_line_MHz": 1.35}, "Ag": {"Vzz_1e21_V_per_m2": -5.9, "asymmetry": 0.38}, "Sb": {"Vzz_1e21_V_per_m2": -3.14, "asymmetry": 0.43, "isotope": "121Sb", "quadrupole_coupling_size_MHz": 41.2, "highest_NQR_line_MHz": 12.0}, "Br1": {"Vzz_1e21_V_per_m2": 54.9, "asymmetry": 0.11, "Vzz_axis": "along its bonds to Ag and Sb", "isotope": "79Br", "quadrupole_coupling_size_MHz": 410, "highest_NQR_line_MHz": 205}, "Br2": {"Vzz_1e21_V_per_m2": -26.2, "asymmetry": 0.34, "Vzz_axis": "at 87° to its shortest bond (to Ag)", "isotope": "79Br", "quadrupole_coupling_size_MHz": 195, "highest_NQR_line_MHz": 99.5}, "Br3": {"Vzz_1e21_V_per_m2": -33.3, "asymmetry": 0.79, "Vzz_axis": "at 87° to its shortest bond (to Ag)", "isotope": "79Br", "quadrupole_coupling_size_MHz": 249, "highest_NQR_line_MHz": 137}, "Br4": {"Vzz_1e21_V_per_m2": 36.3, "asymmetry": 0.2, "Vzz_axis": "towards a neighbouring Sb", "isotope": "79Br", "quadrupole_coupling_size_MHz": 271, "highest_NQR_line_MHz": 136}}}, "structure": {"cell": {"a": 6.675, "b": 6.896, "c": 8.79, "alpha": 95.79, "beta": 113.58, "gamma": 91.44}, "sites": [["K", "1a", 0, 0, 0], ["Ag", "2i", 0.3144, 0.3709, 0.78], ["Sb", "1f", 0.5, 0, 0.5], ["Br", "2i", 0.1127, 0.7961, 0.3448], ["Br", "2i", 0.2598, 0.507, 0.0409], ["Br", "2i", 0.2747, 0.3255, 0.4682], ["Br", "2i", 0.4633, -0.0412, 0.7908]], "relaxed_in": "r²SCAN+rVV10", "starting_structure": "a calculated one from the Alexandria database"}, "ground_state": {"method": "r²SCAN+rVV10", "program": "dft", "energy_above_hull_meV_per_atom": 62, "magnetic_order": "none"}, "notes_on_the_results": {"notes": ["By Löwdin's projections, Br1's p orbital along the axis of Vzz holds 1.48 electrons, and the two across it 1.94 each on average; Br3's p orbital along the axis of Vzz holds 1.96 electrons, and the two across it 1.69 each on average; Br4's p orbital along the axis of Vzz holds 1.57 electrons, and the two across it 1.93 each on average. These counts move charge from anions to cations, so they compare only between sites with like neighbours, and to about 0.03 electron. In our tests such counts followed large changes of a gradient, but not always those of about 10%.", "At K, Ag and Sb, a coarser mesh of k-points may change the gradient by up to a quarter, or by 0.04 × 10²¹ V/m² where it is small.", "Where the asymmetry is near 1, Vzz's sign and axis say little.", "The remaining notes are on the crystal's structure and ground state.", "The crystal's relaxation moved far from the starting structure.", "In our runs, under 1% of the halogen-rich crystals that began from a measured structure were metals without moments. So the real crystal may distort, split its valences or take moments, and have a gap, though HSE06 seldom opened one in such a metal's own structure."]}, "run_times": {"this_property": ["r²SCAN+rVV10 single point with electric field gradients, 2 runs (12 atoms): 19 s (560 k-points) and 42 s (280 k-points) on 16 vCPUs.", "r²SCAN+rVV10 single point (12 atoms, 280 k-points): 59 s on 16 vCPUs (Intel Xeon).", "Together these used 32 vCPU-minutes."]}}